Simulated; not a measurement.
{"formula": "Zn2NiTa2O8", "space_group": "C2/c", "property": "infrared spectrum", "method": {"name": "r²SCAN+U (U = 2.4 eV on Ni), from the harmonic vibrations at Γ and the Born charges, with those charges from Berry phases, and with the electronic permittivity in HSE06", "program": "dft", "known_error": "In our tests of r²SCAN on 200 measured infrared and Raman lines of 41 crystals, half of the frequencies were within 1.6% and nine in ten within 7%, soft ones worst, but no intensity was compared with a measurement; none of those tests was on a magnet."}, "notes": ["In our tests HSE06's electronic permittivity was 5% below the measured one in MnO, and 7 to 25% below PBEsol+U's in four oxides.", "By symmetry, the optical modes are 19Ag + 20Bg, seen in Raman spectra alone; and 18Au + 18Bu, seen in infrared spectra alone.", "Only a few kinds of bond are examined in naming a mode's motion, so it may also stretch others.", "The lines are at their harmonic, transverse frequencies. Stability away from Γ wasn't calculated. Intensities are areas, averaged over directions and for a mole of the formula as it's written. A relative one has the largest as 100, and is null where symmetry forbids the line. Brackets give the direction of the field that is absorbed. Only the main shares of the kinetic energy are given.", "The values leave out spin–orbit coupling.", "The remaining notes are on the crystal's structure and ground state.", "In our tests on oxides of divalent Mn or Ni, the gap in r²SCAN with a U was mostly too narrow, by up to 1.8 eV.", "r²SCAN+U can choose the wrong magnetic order, or give one to a crystal that really has none."], "caution": "Some of these results are doubtful; see the notes after them.", "values": {"infrared_active_lines": 36, "strongest_line_cm-1": 494, "its_intensity_km_per_mol": 1263, "total_intensity_km_per_mol": 11719, "highest_polar_longitudinal_frequency_cm-1": 848, "lines": [{"frequency_cm-1": 67, "symmetry": "Ag", "relative_intensity": null, "raman_active": true, "kinetic_energy": "Ta 68%, Zn 17%, O 15%"}, {"frequency_cm-1": 70, "symmetry": "Bg", "relative_intensity": null, "raman_active": true, "kinetic_energy": "Ta 51%, Zn 33%, O 16%"}, {"frequency_cm-1": 79, "symmetry": "Au (∥ b)", "relative_intensity": 2, "raman_active": false, "kinetic_energy": "Zn 50%, Ta 45%"}, {"frequency_cm-1": 99, "symmetry": "Bg", "relative_intensity": null, "raman_active": true, "kinetic_energy": "Ta 55%, Zn 39%"}, {"frequency_cm-1": 103, "symmetry": "Ag", "relative_intensity": null, "raman_active": true, "kinetic_energy": "Zn 85%"}, {"frequency_cm-1": 112, "symmetry": "Bu (⊥ b)", "relative_intensity": 3, "raman_active": false, "kinetic_energy": "Zn 68%"}, {"frequency_cm-1": 115, "symmetry": "Bu (⊥ b)", "relative_intensity": 4, "raman_active": false, "kinetic_energy": "Ta 40%, O 26%, Zn 18%"}, {"frequency_cm-1": 118, "symmetry": "Au (∥ b)", "relative_intensity": 0, "raman_active": false, "kinetic_energy": "Zn 54%, O 17%, Ta 16%"}, {"frequency_cm-1": 125, "symmetry": "Bg", "relative_intensity": null, "raman_active": true, "kinetic_energy": "Ta 56%, Zn 34%"}, {"frequency_cm-1": 132, "symmetry": "Ag", "relative_intensity": null, "raman_active": true, "kinetic_energy": "Ta 58%, Zn 22%"}, {"frequency_cm-1": 145, "symmetry": "Ag", "relative_intensity": null, "raman_active": true, "kinetic_energy": "Ta 74%, O 21%"}, {"frequency_cm-1": 161, "symmetry": "Au (∥ b)", "relative_intensity": 0, "raman_active": false, "kinetic_energy": "Zn 74%, Ta 18%"}, {"frequency_cm-1": 166, "symmetry": "Bu (⊥ b)", "relative_intensity": 4, "raman_active": false, "kinetic_energy": "Ta 40%, Zn 23%, Ni 19%"}, {"frequency_cm-1": 166, "symmetry": "Ag", "relative_intensity": null, "raman_active": true, "kinetic_energy": "Zn 71%"}, {"frequency_cm-1": 168, "symmetry": "Bg", "relative_intensity": null, "raman_active": true, "kinetic_energy": "Ta 39%, Ni 27%, Zn 26%"}, {"frequency_cm-1": 169, "symmetry": "Bg", "relative_intensity": null, "raman_active": true, "kinetic_energy": "O 51%, Ni 33%, Zn 16%"}, {"frequency_cm-1": 173, "symmetry": "Au (∥ b)", "relative_intensity": 2, "raman_active": false, "kinetic_energy": "Zn 39%, Ta 32%, O 26%"}, {"frequency_cm-1": 178, "symmetry": "Bu (⊥ b)", "relative_intensity": 34, "raman_active": false, "kinetic_energy": "Ni 30%, Ta 25%, O 24%"}, {"frequency_cm-1": 194, "symmetry": "Bu (⊥ b)", "relative_intensity": 0, "raman_active": false, "kinetic_energy": "Ni 50%, O 40%"}, {"frequency_cm-1": 196, "symmetry": "Ag", "relative_intensity": null, "raman_active": true, "kinetic_energy": "Zn 60%"}, {"frequency_cm-1": 200, "symmetry": "Bg", "relative_intensity": null, "raman_active": true, "kinetic_energy": "Ni 36%, Ta 32%, O 25%"}, {"frequency_cm-1": 212, "symmetry": "Au (∥ b)", "relative_intensity": 0, "raman_active": false, "kinetic_energy": "Ni 41%, Ta 39%"}, {"frequency_cm-1": 222, "symmetry": "Au (∥ b)", "relative_intensity": 1, "raman_active": false, "kinetic_energy": "Ta 67%, Zn 20%"}, {"frequency_cm-1": 223, "symmetry": "Ag", "relative_intensity": null, "raman_active": true, "kinetic_energy": "Ni 57%, Ta 25%"}, {"frequency_cm-1": 232, "symmetry": "Bg", "relative_intensity": null, "raman_active": true, "kinetic_energy": "Ni 53%, Zn 23%, O 19%"}, {"frequency_cm-1": 235, "symmetry": "Bu (⊥ b)", "relative_intensity": 41, "raman_active": false, "kinetic_energy": "Zn 63%, O 27%"}, {"frequency_cm-1": 243, "symmetry": "Au (∥ b)", "relative_intensity": 17, "raman_active": false, "kinetic_energy": "O 67%, Ni 18%"}, {"frequency_cm-1": 256, "symmetry": "Ag", "relative_intensity": null, "raman_active": true, "kinetic_energy": "O 81%"}, {"frequency_cm-1": 263, "symmetry": "Bu (⊥ b)", "relative_intensity": 32, "raman_active": false, "kinetic_energy": "O 56%, Ni 26%"}, {"frequency_cm-1": 265, "symmetry": "Bg", "relative_intensity": null, "raman_active": true, "kinetic_energy": "Zn 76%"}, {"frequency_cm-1": 272, "symmetry": "Bu (⊥ b)", "relative_intensity": 67, "raman_active": false, "kinetic_energy": "O 53%, Ta 25%, Zn 17%"}, {"frequency_cm-1": 281, "symmetry": "Bg", "relative_intensity": null, "raman_active": true, "kinetic_energy": "O 61%, Ni 18%, Zn 16%"}, {"frequency_cm-1": 291, "symmetry": "Au (∥ b)", "relative_intensity": 2, "raman_active": false, "kinetic_energy": "O 90%"}, {"frequency_cm-1": 292, "symmetry": "Ag", "relative_intensity": null, "raman_active": true, "kinetic_energy": "O 92%"}, {"frequency_cm-1": 294, "symmetry": "Bg", "relative_intensity": null, "raman_active": true, "kinetic_energy": "O 60%, Ta 18%, Ni 18%"}, {"frequency_cm-1": 295, "symmetry": "Bu (⊥ b)", "relative_intensity": 18, "raman_active": false, "kinetic_energy": "O 89%"}, {"frequency_cm-1": 303, "symmetry": "Bg", "relative_intensity": null, "raman_active": true, "kinetic_energy": "O 89%"}, {"frequency_cm-1": 319, "symmetry": "Ag", "relative_intensity": null, "raman_active": true, "kinetic_energy": "O 90%"}, {"frequency_cm-1": 320, "symmetry": "Au (∥ b)", "relative_intensity": 27, "raman_active": false, "kinetic_energy": "O 94%"}, {"frequency_cm-1": 326, "symmetry": "Bu (⊥ b)", "relative_intensity": 80, "raman_active": false, "kinetic_energy": "O 75%, Ni 18%"}, {"frequency_cm-1": 337, "symmetry": "Au (∥ b)", "relative_intensity": 31, "raman_active": false, "kinetic_energy": "O 94%"}, {"frequency_cm-1": 345, "symmetry": "Bg", "relative_intensity": null, "raman_active": true, "kinetic_energy": "O 73%, Zn 17%"}, {"frequency_cm-1": 347, "symmetry": "Ag", "relative_intensity": null, "raman_active": true, "kinetic_energy": "O 94%"}, {"frequency_cm-1": 390, "symmetry": "Bu (⊥ b)", "relative_intensity": 34, "raman_active": false, "kinetic_energy": "O 82%", "motion": "stretches Zn–O"}, {"frequency_cm-1": 397, "symmetry": "Ag", "relative_intensity": null, "raman_active": true, "kinetic_energy": "O 94%"}, {"frequency_cm-1": 397, "symmetry": "Au (∥ b)", "relative_intensity": 55, "raman_active": false, "kinetic_energy": "O 93%"}, {"frequency_cm-1": 398, "symmetry": "Bg", "relative_intensity": null, "raman_active": true, "kinetic_energy": "O 97%"}, {"frequency_cm-1": 417, "symmetry": "Ag", "relative_intensity": null, "raman_active": true, "kinetic_energy": "O 96%"}, {"frequency_cm-1": 420, "symmetry": "Bu (⊥ b)", "relative_intensity": 49, "raman_active": false, "kinetic_energy": "O 86%"}, {"frequency_cm-1": 442, "symmetry": "Au (∥ b)", "relative_intensity": 31, "raman_active": false, "kinetic_energy": "O 96%"}, {"frequency_cm-1": 455, "symmetry": "Bg", "relative_intensity": null, "raman_active": true, "kinetic_energy": "O 95%"}, {"frequency_cm-1": 484, "symmetry": "Au (∥ b)", "relative_intensity": 35, "raman_active": false, "kinetic_energy": "O 91%", "motion": "stretches Zn–O"}, {"frequency_cm-1": 494, "symmetry": "Bu (⊥ b)", "relative_intensity": 100, "raman_active": false, "kinetic_energy": "O 91%", "motion": "stretches Ta–O and Zn–O"}, {"frequency_cm-1": 501, "symmetry": "Bg", "relative_intensity": null, "raman_active": true, "kinetic_energy": "O 97%", "motion": "stretches Ta–O"}, {"frequency_cm-1": 508, "symmetry": "Bu (⊥ b)", "relative_intensity": 23, "raman_active": false, "kinetic_energy": "O 95%", "motion": "stretches Ta–O and Zn–O"}, {"frequency_cm-1": 508, "symmetry": "Ag", "relative_intensity": null, "raman_active": true, "kinetic_energy": "O 96%", "motion": "stretches Ta–O"}, {"frequency_cm-1": 523, "symmetry": "Ag", "relative_intensity": null, "raman_active": true, "kinetic_energy": "O 94%", "motion": "stretches Ta–O and Zn–O"}, {"frequency_cm-1": 527, "symmetry": "Bu (⊥ b)", "relative_intensity": 16, "raman_active": false, "kinetic_energy": "O 98%", "motion": "stretches Ta–O"}, {"frequency_cm-1": 528, "symmetry": "Au (∥ b)", "relative_intensity": 26, "raman_active": false, "kinetic_energy": "O 98%", "motion": "stretches Ta–O"}, {"frequency_cm-1": 544, "symmetry": "Ag", "relative_intensity": null, "raman_active": true, "kinetic_energy": "O 97%", "motion": "stretches Zn–O"}, {"frequency_cm-1": 546, "symmetry": "Bg", "relative_intensity": null, "raman_active": true, "kinetic_energy": "O 97%", "motion": "stretches Zn–O"}, {"frequency_cm-1": 553, "symmetry": "Bg", "relative_intensity": null, "raman_active": true, "kinetic_energy": "O 99%", "motion": "stretches Ta–O"}, {"frequency_cm-1": 585, "symmetry": "Au (∥ b)", "relative_intensity": 4, "raman_active": false, "kinetic_energy": "O 98%", "motion": "stretches Ta–O"}, {"frequency_cm-1": 612, "symmetry": "Ag", "relative_intensity": null, "raman_active": true, "kinetic_energy": "O 95%", "motion": "stretches Ta–O"}, {"frequency_cm-1": 626, "symmetry": "Bu (⊥ b)", "relative_intensity": 4, "raman_active": false, "kinetic_energy": "O 98%", "motion": "stretches Ta–O"}, {"frequency_cm-1": 635, "symmetry": "Bg", "relative_intensity": null, "raman_active": true, "kinetic_energy": "O 98%", "motion": "stretches Zn–O and Ta–O"}, {"frequency_cm-1": 640, "symmetry": "Bu (⊥ b)", "relative_intensity": 91, "raman_active": false, "kinetic_energy": "O 95%", "motion": "stretches Ta–O"}, {"frequency_cm-1": 643, "symmetry": "Au (∥ b)", "relative_intensity": 0, "raman_active": false, "kinetic_energy": "O 97%", "motion": "stretches Ta–O and Zn–O"}, {"frequency_cm-1": 664, "symmetry": "Au (∥ b)", "relative_intensity": 40, "raman_active": false, "kinetic_energy": "O 94%", "motion": "stretches Ta–O"}, {"frequency_cm-1": 673, "symmetry": "Bg", "relative_intensity": null, "raman_active": true, "kinetic_energy": "O 95%", "motion": "stretches Ta–O"}, {"frequency_cm-1": 726, "symmetry": "Ag", "relative_intensity": null, "raman_active": true, "kinetic_energy": "O 95%", "motion": "stretches Ta–O"}, {"frequency_cm-1": 789, "symmetry": "Au (∥ b)", "relative_intensity": 24, "raman_active": false, "kinetic_energy": "O 99%", "motion": "stretches Ta–O"}, {"frequency_cm-1": 800, "symmetry": "Bu (⊥ b)", "relative_intensity": 28, "raman_active": false, "kinetic_energy": "O 96%", "motion": "stretches Ta–O"}, {"frequency_cm-1": 809, "symmetry": "Bg", "relative_intensity": null, "raman_active": true, "kinetic_energy": "O 98%", "motion": "stretches Ta–O"}, {"frequency_cm-1": 857, "symmetry": "Ag", "relative_intensity": null, "raman_active": true, "kinetic_energy": "O 95%", "motion": "stretches Ta–O"}]}, "structure": {"cell": {"a": 18.934, "b": 5.855, "c": 5.199, "beta": 90.23}, "sites": [["Zn", "8f", 0.2194, 0.155, 0.2641], ["Ni", "4e", 0, 0.1402, 0.25], ["Ta", "8f", 0.1134, 0.339, 0.7611], ["O", "8f", 0.058, 0.121, 0.914], ["O", "8f", 0.068, 0.3843, 0.4229], ["O", "8f", 0.1785, 0.3992, 0.06], ["O", "8f", 0.1926, 0.1456, 0.634]], "relaxed_in": "r²SCAN+U (U = 2.4 eV on Ni)", "starting_structure": "a calculated one from the Materials Project"}, "ground_state": {"method": "r²SCAN+U", "program": "dft", "energy_above_hull_meV_per_atom": 9, "magnetic_order": "ferromagnetic", "kind_of_order_is_decided_in_this_method": false}, "notes_on_the_results": {"notes": ["The second strongest line, at 640 cm⁻¹, is 91% as strong as the strongest, so a small error could make them change places.", "The Born charges, as means over directions and each element's atoms, are 2.34 for Zn, 2.54 for Ni, 5.87 for Ta and −2.37 for O. A line's dipole needn't follow from the mean Born charges, since their principal values run from −4.06 to −1.06 for O.", "The remaining notes are on the crystal's structure and ground state.", "The magnetic order is undecided, since the lowest states are too close to rank with confidence.", "The gap depends on the order: in r²SCAN+U and on the same k-points, another state, with opposed spins and no net moment, has a gap that is 0.17 eV wider."]}, "run_times": {"this_property": ["r²SCAN+U finite-difference Γ-point phonons with their ground state (26 atoms, 36 k-points, spin-polarised): 6.0 min on 16 vCPUs (AMD EPYC).", "r²SCAN+U single point with Berry-phase polarisation, 40 runs (26 atoms, 80 k-points, spin-polarised): 13 to 85 s each on 16 vCPUs, summing to 25 min.", "HSE06 single point (26 atoms, 15 k-points, spin-polarised): 30 s on 16 vCPUs (AMD EPYC).", "HSE06 DFPT permittivity and Born charges with their ground state (26 atoms, 15 k-points, further k-points of its own for the field's response, spin-polarised): 6.8 min on 32 vCPUs (Intel Xeon).", "Together these used 12 vCPU-hours."]}}